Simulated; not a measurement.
{"formula": "CuCrTiSe4", "space_group": "Imma", "property": "relaxed structure and formation energy", "method": {"name": "r²SCAN", "program": "dft", "known_error": "On magnetic metals in our tests, it missed measured formation enthalpies by 0.08 eV per atom and volumes by 2% on average. Its competing phases and elements may have used any of our builds. Put on one zero, their energies agreed within 0.13 meV per atom in nine of ten, but about one magnetic run in fifty ended in another state."}, "notes": ["A learned potential took the relaxation's first steps, and DFT finished it. No distortion of lower symmetry was looked for, except any that an order of spins or orbitals brings, so the crystal may be unstable against one.", "The hull is built from a list of measured and predicted phases of these elements, in the same method. Most of those were relaxed by a learned potential and then loosely by DFT, which in a few left the potential's cell as it was.", "In our tests the cohesive energies of 22 transition metals missed by 0.4 eV per atom on average, and a compound carries its elements' errors in proportion.", "A label such as Se1 counts that element's sites, in the structure's order.", "Our list of phases has no other structure of this formula, so none was compared.", "The relaxed crystal is itself among the listed phases, one from the Materials Project.", "r²SCAN can give a metal moments that are too large, or that the real one lacks, and can choose the wrong order."], "caution": "Some of these results are doubtful; see the notes after them.", "structure": {"cell": {"a": 7.321, "b": 7.491, "c": 10.461}, "sites": [["Cu", "4e", 0, 0.25, 0.6251], ["Cr", "4a", 0, 0, 0], ["Ti", "4c", 0.25, 0.25, 0.25], ["Se", "8h", 0, 0.0096, 0.2441], ["Se", "8i", 0.2354, 0.25, 0.0057]], "relaxed_in": "r²SCAN", "before_relaxation": {"source": "a calculated one from the Materials Project", "space_group": "Imma", "cell": {"a": 7.33, "b": 7.527, "c": 10.485}, "sites": [["Cu", "4e", 0, 0.25, 0.6254], ["Cr", "4a", 0, 0, 0], ["Ti", "4c", 0.25, 0.25, 0.25], ["Se", "8h", 0, 0.0098, 0.2432], ["Se", "8i", 0.234, 0.25, 0.0059]]}}, "values": {"formation_energy_eV_per_atom": -0.927, "energy_above_hull_meV_per_atom": 0, "cohesive_energy_eV_per_atom": 4.09, "band_gap_eV": 0.0, "states_at_fermi_level_per_eV_per_atom": 0.07, "unenhanced_sommerfeld_coefficient_mJ_per_K2_per_mol_of_atoms": 0.17, "density_g_per_cm3": 5.55, "volume_Å3_per_atom": 20.49, "magnetic_order": "antiferromagnetic", "kind_of_order_is_decided_in_this_method": true, "net_moment_μB_per_formula_unit": 0.0, "dimensions_of_bonding": 3, "is_polar": false, "nearest_neighbours_Å": {"Cu–Se": 2.37, "Cr–Se": 2.55, "Ti–Se": 2.56}, "neighbours": {"Cu": "4 Se (2 at 2.37 and 2 at 2.38 Å) [CuSe₄ tetrahedron]", "Cr": "6 Se at 2.55 Å [CrSe₆ octahedron, angles 85 to 95°]", "Ti": "6 Se (2 at 2.56 and 4 at 2.57 Å) [TiSe₆ octahedron, angles 87 to 93°]", "Se1": "1 Cu at 2.38 Å, 1 Cr at 2.55 Å and 2 Ti at 2.57 Å", "Se2": "1 Cu at 2.37 Å, 2 Cr at 2.55 Å and 1 Ti at 2.56 Å"}, "shortest_distances_of_other_pairs_Å": {"Ti–Ti": 3.66, "Cr–Ti": 3.7, "Cr–Cr": 3.75}, "lowest_mixture_of_other_formulas": [{"formula": "Cu3Cr4Ti2Se12", "space_group": "C2/c", "share_of_atoms": 0.75, "formation_energy_eV_per_atom": -0.856, "structure_is_from": "the Materials Project"}, {"formula": "TiSe2", "space_group": "P-3m1", "share_of_atoms": 0.214, "formation_energy_eV_per_atom": -1.297, "structure_is_from": "the Materials Project"}, {"formula": "Cu", "share_of_atoms": 0.036}], "energy_above_that_mixture_meV_per_atom": -7}, "measured": ["Measured on CuCrTiSe4 (spinel, Fd-3m): density 5.575 g/cm³ (X-ray density)."], "notes_on_the_results": {"notes": ["The states at the Fermi level are averaged over about 0.1 eV. Its bands overlap so little that this average may be what gives it most of them, so they and the Sommerfeld coefficient are only rough.", "Through its 4 Se, Cu shares corners with 6 Cr and 6 Ti. Through its 6 Se, Cr shares edges with 2 Cr and 4 Ti, and corners with 6 Cu. Through its 6 Se, Ti shares edges with 4 Cr and 2 Ti, and corners with 6 Cu.", "The formation energy is relative to fcc Cu, antiferromagnetic bcc Cr, ω-Ti (lower in r²SCAN than its usual form) and trigonal Se.", "It has no gap, as the valence and conduction bands overlap, by at least 0.08 eV.", "Its bands, in r²SCAN, touch or overlap only slightly, and that functional can close a real gap."]}, "run_times": {"relaxation_and_ground_state": ["The learned potential PET-OMat, first guess at the structure, which DFT may not use (14 atoms): 13 s on 4 vCPUs (Intel Xeon).", "r²SCAN single point, 2 runs (14 atoms): 22 s (45 k-points, spin-polarised) and 27 s (180 k-points, light settings) on 4 vCPUs (AMD EPYC).", "r²SCAN single point, 14 runs (spin-polarised): from 14 s (14 atoms, 180 k-points, light settings) to 85 s (56 atoms, 48 k-points, light settings) on 16 vCPUs, summing to 9.1 min.", "r²SCAN relaxation (14 atoms, 5×5×5 k-mesh, spin-polarised, 5 steps): 20 s on 16 vCPUs (AMD EPYC).", "r²SCAN single point with band energies, 3 runs (28 atoms, 150 k-points, spin-polarised): from 66 s (bands at 14 k-points) to 3.2 min (bands at 107 k-points) on 16 vCPUs (AMD EPYC), summing to 5.7 min.", "Together these used 4.1 vCPU-hours."]}}